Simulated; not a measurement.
{"formula": "MnPd5Al2", "space_group": "I4/mmm", "property": "altermagnetism and spin splitting", "method": {"name": "r²SCAN", "program": "dft", "known_error": "Its classing of a given order agreed with a second analysis for all 137 antiferromagnets in our tests, so it is as sure as the calculated order and structure."}, "notes": ["The remaining notes are on the crystal's structure and ground state.", "r²SCAN can give a metal moments that are too large, or that the real one lacks, and can choose the wrong order."], "values": {"is_altermagnet": false, "largest_spin_moment_within_a_sphere_μB": 4.31}, "structure": {"cell": {"a": 4.076, "c": 13.996}, "sites": [["Mn", "2a", 0, 0, 0], ["Pd", "2b", 0, 0, 0.5], ["Pd", "8g", 0, 0.5, 0.138], ["Al", "4e", 0, 0, 0.2517]], "relaxed_in": "r²SCAN", "starting_structure": "a calculated one from the Open Quantum Materials Database"}, "ground_state": {"method": "r²SCAN", "program": "dft", "energy_above_hull_meV_per_atom": 37, "magnetic_order": "antiferromagnetic"}, "notes_on_the_results": {"notes": ["In the calculated order, spins are parallel out to 5.76 Å, and opposed in all of the Mn–Mn pairs at 7.57 Å and in none at 8.15 Å. The real crystal's pattern can be another.", "It isn't an altermagnet, since a translation takes one spin's atoms to the other's, which makes the two spins' bands the same at every k-point. None of the orders that were searched is one."]}}